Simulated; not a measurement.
{"formula": "HgAsP", "space_group": "R3m", "property": "effective masses", "method": {"name": "r²SCAN+rVV10 without spin–orbit coupling or phonons, as the bare bands' conductivity masses, averaged over each edge's carriers at 300 K", "program": "The DFT code and BoltzTraP2 26.3.1", "known_error": "In our tests against HSE06 with spin–orbit coupling, r²SCAN's mean masses were 8% off for the electrons of 12 semiconductors and 13% off for the holes of nine, which were mostly too light."}, "notes": ["A carrier's mass is the harmonic mean over directions.", "The distance to the next band is the least at one k-point, among the states within 0.1 eV of the edge.", "Spin–orbit coupling on its heavy atoms can change the masses markedly.", "Coordinates of k are in the reciprocal axes of the conventional cell.", "The remaining notes are on the crystal's structure and ground state.", "Without spin–orbit coupling, a narrow gap in r²SCAN+rVV10 of a compound of Sb, Te, Hg or Tl can be too wide as well as too narrow."], "caution": "Some of these results are doubtful; see the notes after them.", "values": {"electron_mass_mₑ": 0.21, "electron_masses_by_direction_mₑ": {"in the ab plane": 0.19, "along c": 0.27}, "electron_density_of_states_mass_mₑ": 0.93, "effective_density_of_conduction_states_at_300_K_per_cm3": 2.2e+19, "conduction_bottom_at": "near k = (0.33, 0, 1.2)", "distance_to_the_next_conduction_band_eV": 1.39, "hole_mass_mₑ": 0.32, "hole_masses_by_direction_mₑ": {"in the ab plane": 4.1, "along c": 0.11}, "hole_density_of_states_mass_mₑ": 2.0, "effective_density_of_valence_states_at_300_K_per_cm3": 7e+19, "valence_top_at": "Γ", "distance_to_the_next_valence_band_eV": 1.02}, "structure": {"cell": {"a": 3.414, "c": 22.035}, "sites": [["Hg", "3a", 0, 0, 0], ["As", "3a", 0, 0, 0.4755], ["P", "3a", 0, 0, 0.2016]], "relaxed_in": "r²SCAN+rVV10", "starting_structure": "a calculated one from the Alexandria database"}, "ground_state": {"method": "r²SCAN+rVV10", "program": "dft", "energy_above_hull_meV_per_atom": 62, "magnetic_order": "none"}, "notes_on_the_results": {"notes": ["HSE06 puts the conduction bottom at zone-boundary point k = (0, 0.5, 1), so the electrons' masses may differ from these."]}, "run_times": {"this_property": ["r²SCAN+rVV10 single point with band energies, 7 runs (3 atoms, 432 k-points): from 6 s (bands at 35 k-points) to 11 s (bands at 320 k-points) on 4 vCPUs (AMD EPYC), summing to 59 s.", "BoltzTraP2, band interpolation and Boltzmann transport (3 atoms, 2 bands, 608 irreducible k-points): 46 s on 4 vCPUs (AMD EPYC).", "Together these used 7.0 vCPU-minutes."]}}